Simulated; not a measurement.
{"material": "amorphous Si₅₉Ca₄₁ oxynitride with 37% N", "family": "silicate glasses and oxynitrides", "design": {"base": "Si", "second": "Ca", "second_percent": 41, "third": null, "third_percent": 0, "fourth": null, "fourth_percent": 0, "nitrogen": 37}, "nominal_atomic_percent": {"Ca": 17.51, "N": 21.2, "O": 36.1, "Si": 25.19}, "method": "One cell of this glass, which learned potentials quenched from the melt and DFT then relaxed. One cell's values scatter about the glass's. Springs kept the hot anions from pairing. So fast a quench leaves more disorder than a real glass has, and the composition may really crystallise or unmix. VASP then calculated the cells in r²SCAN+rVV10 at one k-point, without spin. A cell counts as relaxed if no force is over 0.15 eV/Å. A learned potential proposes how the ions follow a strain or a field, and directions in which it slides are pinned. That can leave one cell's modulus a fifth too high. The moduli are Voigt's averages, an upper bound. Neighbours are counted within 1.32 times the cation's usual distance to its three nearest anions, and their means are over the cations. The mean bond length averages each kind of bond's median. The formation energy is from the elements' crystals and molecules, whose runs had their own cutoff and k-meshes, with no correction. The electrons' responses are plain r²SCAN's. The spectrum is of independent electrons on a finer mesh, with the empty bands raised by HSE06's shift. Tauc's line is fitted where α is 30,000 to 200,000 per cm, and no gap is given where it ends well below the cells' lowest transitions. The index is at 633 nm, from ε∞ in a finite field, with that spectrum's dispersion.", "check_against_measurements": {"summary": "Against measurements on dense films and bulk glasses of oxides and oxynitrides, this method's mean error, and its root-mean-square error in a change, were: density 1% low and 5% (45 cases); Young's modulus 18% low and 21% (29 cases); index 1% high and 3% (34 cases); dielectric constant κ 3% low and 37% (76 cases); Tauc gap 13% low and 23% (31 cases, and 1 with no value). Over amorphous materials of all sorts, they were 1% high and 2% for 50 bond lengths, and 1% high and 13% for 53 coordination numbers. No formation energy or thermal conductivity was compared.", "properties": {"density": {"bar": "met", "least_change_taken_as_resolved": "12%"}, "Young's modulus": {"bar": "missed, with an error in a change of 21% (23% among films), against a bar of 11% and 64% for predicting no change", "least_change_taken_as_resolved": "26%"}, "refractive index": {"bar": "missed, with an error in a change of 4.1% among films, against a bar of 3.5% and 19% for predicting no change", "least_change_taken_as_resolved": "7%"}, "dielectric constant κ": {"bar": "missed, with an error in a change of 37% (45% among films), against a bar of 15% and 90% for predicting no change", "least_change_taken_as_resolved": "45%"}, "Tauc gap": {"bar": "missed, with an error in a change of 23%, against a bar of 9% and 39% for predicting no change", "least_change_taken_as_resolved": "26%"}, "mean bond length": {"bar": "missed, with an error in a change of 2.7% among films, against a bar of 2% and 22% for predicting no change", "least_change_taken_as_resolved": "4%"}, "mean coordination number": {"bar": "missed, with an error in a change of 13% (15% among films), against a bar of 10% and 69% for predicting no change", "least_change_taken_as_resolved": "17%"}}}, "atoms_in_the_cell": {"Ca": 17, "N": 20, "O": 35, "Si": 24}, "density_g_per_cm3": 2.888, "youngs_modulus_gpa": 101.777, "mean_coordination": 4.78, "mean_bond_length_angstrom": 2.066, "formation_energy_ev_per_atom": -2.477, "static_dielectric_constant": 10.839, "refractive_index": 1.789, "tauc_gap_ev": 5.029, "bulk_modulus_gpa": 77.738, "shear_modulus_gpa": 39.701, "electronic_dielectric_constant": 3.123, "hse06_gap_between_levels_at_gamma_ev": 4.007, "failures": [], "structure_from_the_learned_potential": {"cubic_cell_side_angstrom": 10.836, "positions_angstrom": {"Ca": [[7.034, 6.619, 7.08], [5.738, 6.486, 0.124], [3.379, 8.878, 0.725], [7.62, 3.511, 8.558], [0.159, 0.842, 6.891], [2.43, 1.279, 10.452], [1.648, 4.691, 2.418], [2.038, 10.502, 3.838], [7.297, 1.345, 1.078], [10.307, 1.964, 2.339], [10.609, 5.168, 7.316], [8.791, 4.309, 4.155], [3.608, 5.029, 5.959], [6.914, 10.496, 9.018], [0.783, 8.408, 8.791], [6.519, 9.672, 3.815], [4.777, 2.493, 8.105]], "N": [[3.754, 1.561, 6.248], [5.061, 3.453, 4.42], [3.672, 3.512, 10.061], [0.3, 1.893, 9.413], [2.409, 3.473, 4.579], [2.483, 7.705, 2.684], [4.671, 2.776, 1.754], [5.769, 4.296, 7.071], [6.399, 4.958, 2.306], [3.654, 8.188, 7.753], [0.015, 7.575, 4.379], [3.723, 7.082, 5.118], [3.356, 6.506, 10.273], [1.856, 9.236, 5.796], [8.36, 6.757, 3.153], [7.661, 2.872, 5.45], [5.49, 7.515, 2.95], [6.534, 3.874, 10.698], [8.362, 5.901, 0.561], [8.822, 0.28, 6.153]], "O": [[3.169, 0.259, 1.475], [9.082, 8.537, 1.125], [3.257, 5.42, 8.073], [9.714, 4.135, 10.006], [0.194, 3.167, 6.271], [10.196, 8.82, 6.668], [10.428, 6.824, 9.793], [1.016, 6.895, 6.916], [3.854, 5.347, 2.862], [5.069, 9.142, 10.002], [0.842, 3.182, 0.888], [8.554, 0.866, 10.142], [4.391, 9.651, 5.455], [6.217, 0.438, 5.541], [5.735, 0.224, 2.248], [5.342, 1.484, 10.333], [8.471, 5.626, 8.497], [1.291, 4.513, 9.453], [10.793, 6.716, 1.918], [4.776, 10.651, 7.87], [9.116, 6.069, 5.716], [5.637, 6.652, 8.797], [7.633, 8.929, 7.541], [3.745, 1.18, 3.7], [6.654, 5.538, 4.813], [8.877, 0.05, 2.348], [8.465, 3.28, 1.849], [0.368, 9.34, 2.441], [6.932, 1.549, 7.725], [0.645, 1.341, 4.356], [8.268, 8.57, 5.051], [2.64, 9.975, 9.538], [10.698, 10.812, 0.501], [10.828, 3.762, 3.639], [10.409, 10.298, 8.754]], "Si": [[7.533, 4.391, 1.114], [4.024, 9.509, 8.814], [9.178, 7.245, 4.625], [9.166, 6.974, 1.634], [3.877, 7.007, 3.449], [4.74, 0.213, 6.241], [4.052, 6.777, 8.673], [0.826, 7.79, 2.885], [4.986, 4.088, 2.84], [0.831, 2.926, 4.801], [9.878, 9.894, 1.601], [9.274, 5.76, 9.887], [0.64, 8.093, 5.911], [10.13, 0.591, 9.844], [2.878, 4.933, 9.646], [3.698, 2.419, 4.801], [5.062, 3.003, 0.044], [4.38, 1.083, 2.195], [3.353, 8.438, 6.026], [6.309, 3.912, 5.573], [7.52, 1.35, 6.196], [0.329, 3.379, 10.189], [8.692, 9.482, 6.471], [6.645, 6.322, 3.335]]}}, "structure_relaxed_by_dft": {"cubic_cell_side_angstrom": 10.807, "positions_angstrom": {"Ca": [[7.006, 6.606, 7.061], [5.738, 6.509, 0.134], [3.378, 8.867, 0.74], [7.615, 3.512, 8.531], [0.171, 0.817, 6.857], [2.396, 1.271, 10.428], [1.645, 4.674, 2.403], [2.044, 10.463, 3.83], [7.277, 1.346, 1.088], [10.298, 1.949, 2.304], [10.576, 5.138, 7.277], [8.764, 4.294, 4.115], [3.578, 5.003, 5.944], [6.887, 10.486, 9.007], [0.784, 8.382, 8.772], [6.498, 9.663, 3.812], [4.764, 2.501, 8.096]], "N": [[3.736, 1.567, 6.246], [5.043, 3.452, 4.422], [3.643, 3.499, 10.049], [0.286, 1.891, 9.349], [2.399, 3.456, 4.538], [2.485, 7.701, 2.683], [4.665, 2.761, 1.761], [5.752, 4.301, 7.065], [6.378, 4.947, 2.298], [3.663, 8.166, 7.739], [0.016, 7.555, 4.368], [3.729, 7.054, 5.116], [3.345, 6.491, 10.248], [1.852, 9.214, 5.802], [8.34, 6.743, 3.138], [7.648, 2.878, 5.436], [5.475, 7.513, 2.937], [6.513, 3.85, 10.658], [8.328, 5.888, 0.554], [8.799, 0.277, 6.147]], "O": [[3.135, 0.263, 1.485], [9.058, 8.523, 1.101], [3.263, 5.394, 8.054], [9.674, 4.126, 9.98], [0.199, 3.143, 6.253], [10.151, 8.761, 6.659], [10.407, 6.819, 9.803], [1.027, 6.862, 6.903], [3.839, 5.339, 2.857], [5.061, 9.101, 9.988], [0.85, 3.163, 0.863], [8.529, 0.867, 10.124], [4.391, 9.624, 5.439], [6.198, 0.459, 5.513], [5.713, 0.196, 2.22], [5.309, 1.467, 10.31], [8.459, 5.628, 8.462], [1.276, 4.505, 9.402], [10.77, 6.694, 1.911], [4.77, 10.626, 7.853], [9.091, 6.034, 5.695], [5.638, 6.62, 8.791], [7.587, 8.911, 7.534], [3.76, 1.155, 3.708], [6.634, 5.531, 4.801], [8.851, 0.059, 2.338], [8.451, 3.271, 1.839], [0.371, 9.318, 2.425], [6.907, 1.556, 7.707], [0.65, 1.319, 4.34], [8.222, 8.537, 5.049], [2.635, 9.951, 9.522], [10.682, 10.796, 0.492], [10.794, 3.737, 3.613], [10.372, 10.252, 8.724]], "Si": [[7.508, 4.378, 1.103], [4.021, 9.484, 8.796], [9.152, 7.222, 4.615], [9.144, 6.959, 1.617], [3.873, 6.996, 3.445], [4.727, 0.22, 6.226], [4.049, 6.757, 8.656], [0.828, 7.77, 2.879], [4.97, 4.081, 2.84], [0.829, 2.907, 4.778], [9.857, 9.875, 1.588], [9.247, 5.755, 9.862], [0.641, 8.065, 5.902], [10.102, 0.589, 9.803], [2.861, 4.923, 9.626], [3.687, 2.408, 4.788], [5.039, 2.992, 0.05], [4.366, 1.074, 2.188], [3.347, 8.411, 6.018], [6.294, 3.915, 5.566], [7.505, 1.355, 6.178], [0.32, 3.369, 10.136], [8.66, 9.451, 6.465], [6.627, 6.316, 3.323]]}}, "run_times": ["melt and quench on the learned potential PET-MAD-S 1.6 (with VASP's single points, to correct its pressure), 6 runs (96 to 103 atoms): 3,739 to 9,101 s each on 4 vCPUs (AMD EPYC, Intel Xeon).", "r²SCAN+rVV10 relaxation in VASP, 6 runs (96 to 103 atoms): 338 to 842 s each on 16 vCPUs (AMD EPYC, Intel Xeon).", "r²SCAN response to a field in VASP, 4 runs (96 to 103 atoms): 751 to 1,898 s each on 16 vCPUs (AMD EPYC, Intel Xeon).", "r²SCAN+rVV10 force constants in VASP, 4 runs (96 to 103 atoms): 456 to 1,428 s each on 16 vCPUs (AMD EPYC, Intel Xeon).", "r²SCAN+rVV10 elastic constants in VASP, 6 runs (96 to 103 atoms): 591 to 1,304 s each on 16 vCPUs (AMD EPYC, Intel Xeon).", "HSE06 levels in VASP, 4 runs (96 to 103 atoms): 130 to 201 s each on 16 vCPUs (AMD EPYC, Intel Xeon).", "r²SCAN optical spectrum in VASP, 4 runs (96 to 103 atoms): 513 to 869 s each on 16 vCPUs (AMD EPYC)."]}